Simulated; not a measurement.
{"series": "Capture at the (0/-1) level of Mg_Si in 4H-SiC, alone and with a neighbouring defect", "what_changes": "the neighbour", "about": "These values are gathered from the members' own records, and the series may have further members that aren't given here. A pair of members is compared in the methods that have both. The methods disagree on it if two put it in opposite orders, each by more than any stated margin, and it's otherwise too close to tell if one is within that margin. Signs are counted likewise. A percentage is null where the mean size is within the margin. Agreement between methods doesn't show that they're right.", "quantities": [{"quantity": "the level above the valence band, in eV", "methods_and_checks": ["DFT, in supercells of 120 to 224 sites, with the screened hybrid HSE06, r²SCAN with 1/ε∞ of exact exchange (DD-r²SCAN), the middle-range hybrid HISS and plain r²SCAN. Each has its own band edges and its own curves, along the line between the two charges' minima. A small v is a vacancy. HSE06's levels passed their lab check, missing 55 measured ones, mostly in Si, Ge and GaN, by 0.13 eV on average (10% of the gap), while HISS's and r²SCAN's failed it. HSE06's differences within a host missed by 0.14 eV, nearly their own mean size, its only three in oxides were about 0.4 eV too shallow, and no gate oxide or silicon nitride was checked."], "members": [{"member": "Mg_Si", "note": "It lies on the quasi-cubic site of Si. Its own record has further notes.", "HSE06": 0.68, "DD-r²SCAN": 0.83, "HISS": 0.91, "r²SCAN": 0.44}, {"member": "Mg_Si–v_C", "note": "It lies on the hexagonal site of C and the quasi-cubic site of Si.", "HSE06": 2.26, "DD-r²SCAN": 2.35, "HISS": 2.58, "r²SCAN": 1.83}, {"member": "Mg_Si–H_i", "note": "It lies on the quasi-cubic site of Si.", "HSE06": 0.65, "DD-r²SCAN": 0.81, "HISS": 0.88, "r²SCAN": 0.42}, {"member": "Be_Si–Mg_Si", "note": "It lies on the hexagonal site of Si and the hexagonal site of Si. Its own record has further notes.", "HSE06": 0.72, "DD-r²SCAN": 0.86, "HISS": 0.93}, {"member": "B_C–Mg_Si", "note": "It lies on the hexagonal site of Si and the quasi-cubic site of C. 0 is never the stable charge.", "HSE06": 0.65, "DD-r²SCAN": 0.8, "HISS": 0.87, "r²SCAN": 0.41}, {"member": "B_Si–Mg_Si", "note": "It lies on the quasi-cubic site of Si and the quasi-cubic site of Si. Its own record has further notes.", "HSE06": 0.69, "DD-r²SCAN": 0.81, "HISS": 0.88, "r²SCAN": 0.41}, {"member": "C_Si–Mg_Si", "note": "It lies on the hexagonal site of Si and the quasi-cubic site of Si. Its own record has further notes.", "HSE06": 0.74, "DD-r²SCAN": 0.89, "HISS": 0.98, "r²SCAN": 0.49}, {"member": "Mg_Si–C_i", "note": "It lies on the quasi-cubic site of Si. Its own record has further notes.", "DD-r²SCAN": 1.98, "HISS": 2.13, "r²SCAN": 1.52}, {"member": "Mg_Si–N_C", "note": "It lies on the hexagonal site of C and the quasi-cubic site of Si. Its own record has further notes.", "HSE06": 0.69, "DD-r²SCAN": 0.85, "HISS": 0.95}, {"member": "Mg_Si–O_C", "note": "It lies on the hexagonal site of C and the quasi-cubic site of Si. Its own record has further notes.", "HSE06": 3.05, "DD-r²SCAN": 3.12, "HISS": 3.39, "r²SCAN": 2.57}, {"member": "Mg_Si–O_i", "note": "It lies on the quasi-cubic site of Si. Its own record has further notes.", "DD-r²SCAN": 0.97, "HISS": 1.04, "r²SCAN": 0.65}, {"member": "F_C–Mg_Si", "note": "It lies on the hexagonal site of Si and the quasi-cubic site of C. 0 is never the stable charge. Its own record has further notes.", "HSE06": 1.8, "DD-r²SCAN": 1.97, "r²SCAN": 1.43}, {"member": "Mg_Si–F_i", "note": "It lies on the quasi-cubic site of Si. Its own record has further notes.", "DD-r²SCAN": 1.28, "HISS": 1.4, "r²SCAN": 0.81}, {"member": "Al_Si–Mg_Si", "note": "It lies on the hexagonal site of Si and the quasi-cubic site of Si. Its own record has further notes.", "HSE06": 0.64, "DD-r²SCAN": 0.77, "HISS": 0.83}, {"member": "Mg_Si–Si_C", "note": "It lies on the quasi-cubic site of C and the quasi-cubic site of Si.", "HSE06": 1.47, "HISS": 1.63, "r²SCAN": 1.13}, {"member": "Mg_Si–P_C", "note": "It lies on the quasi-cubic site of C and the quasi-cubic site of Si.", "HSE06": 0.86, "DD-r²SCAN": 1.03, "HISS": 1.13, "r²SCAN": 0.58}, {"member": "Mg_Si–P_Si", "note": "It lies on the quasi-cubic site of Si and the quasi-cubic site of Si. Its own record has further notes.", "HSE06": 0.76, "DD-r²SCAN": 0.92, "HISS": 1.03, "r²SCAN": 0.48}, {"member": "Cl_C–Mg_Si", "note": "It lies on the hexagonal site of C and the quasi-cubic site of Si. Its own record has further notes.", "HSE06": 2.8, "DD-r²SCAN": 2.98, "HISS": 3.21, "r²SCAN": 2.39}, {"member": "Mg_Si–Sc_Si", "note": "It lies on the hexagonal site of Si and the quasi-cubic site of Si. Its own record has further notes.", "HSE06": 0.62, "DD-r²SCAN": 0.75, "HISS": 0.8}, {"member": "Mg_Si–Ti_Si", "note": "It lies on the quasi-cubic site of Si and the quasi-cubic site of Si. Its own record has further notes.", "HSE06": 0.63, "DD-r²SCAN": 0.77, "HISS": 0.86, "r²SCAN": 0.38}, {"member": "Mg_Si–V_Si", "note": "It lies on the hexagonal site of Si and the quasi-cubic site of Si.", "HSE06": 0.72, "DD-r²SCAN": 0.88, "HISS": 0.98, "r²SCAN": 0.47}, {"member": "Ga_Si–Mg_Si", "note": "It lies on the hexagonal site of Si and the quasi-cubic site of Si. Its own record has further notes.", "HSE06": 0.65, "DD-r²SCAN": 0.78, "HISS": 0.85, "r²SCAN": 0.38}, {"member": "Ge_Si–Mg_Si", "note": "It lies on the hexagonal site of Si and the quasi-cubic site of Si. Its own record has further notes.", "HSE06": 0.68, "DD-r²SCAN": 0.83, "HISS": 0.9, "r²SCAN": 0.44}, {"member": "As_Si–Mg_Si", "note": "It lies on the quasi-cubic site of Si and the quasi-cubic site of Si.", "HSE06": 0.78, "DD-r²SCAN": 0.94, "HISS": 1.05}]}, {"quantity": "the mean of the two charges' relaxation energies, in eV", "methods_and_checks": ["DFT, in supercells of 120 to 224 sites, with the screened hybrid HSE06, r²SCAN with 1/ε∞ of exact exchange (DD-r²SCAN), the middle-range hybrid HISS and plain r²SCAN. Each has its own band edges and its own curves, along the line between the two charges' minima. A small v is a vacancy. These missed their lab check: 20 in HSE06, mostly in GaN, were too large by 0.17 eV on average (53% of their mean), as an offset and not a factor, though changes within a host were good to 28%."], "members": [{"member": "Mg_Si", "note": "It lies on the quasi-cubic site of Si. Its own record has further notes."}, {"member": "Mg_Si–v_C", "note": "It lies on the hexagonal site of C and the quasi-cubic site of Si.", "HSE06": 0.45, "DD-r²SCAN": 0.47, "HISS": 0.51, "r²SCAN": 0.42}, {"member": "Mg_Si–H_i", "note": "It lies on the quasi-cubic site of Si.", "DD-r²SCAN": 0.35, "HISS": 0.45}, {"member": "Be_Si–Mg_Si", "note": "It lies on the hexagonal site of Si and the hexagonal site of Si. Its own record has further notes.", "HSE06": 0.31, "HISS": 0.42}, {"member": "B_C–Mg_Si", "note": "It lies on the hexagonal site of Si and the quasi-cubic site of C. 0 is never the stable charge.", "DD-r²SCAN": 0.35, "HISS": 0.44}, {"member": "B_Si–Mg_Si", "note": "It lies on the quasi-cubic site of Si and the quasi-cubic site of Si. Its own record has further notes.", "DD-r²SCAN": 0.31, "HISS": 0.39}, {"member": "C_Si–Mg_Si", "note": "It lies on the hexagonal site of Si and the quasi-cubic site of Si. Its own record has further notes.", "HSE06": 0.35, "DD-r²SCAN": 0.38, "HISS": 0.48}, {"member": "Mg_Si–C_i", "note": "It lies on the quasi-cubic site of Si. Its own record has further notes.", "HSE06": 0.73, "DD-r²SCAN": 0.73, "HISS": 0.8, "r²SCAN": 0.67}, {"member": "Mg_Si–N_C", "note": "It lies on the hexagonal site of C and the quasi-cubic site of Si. Its own record has further notes.", "DD-r²SCAN": 0.39, "HISS": 0.48}, {"member": "Mg_Si–O_C", "note": "It lies on the hexagonal site of C and the quasi-cubic site of Si. Its own record has further notes. r²SCAN's rests on an extended curve.", "HSE06": 0.63, "DD-r²SCAN": 0.77, "r²SCAN": 0.7}, {"member": "Mg_Si–O_i", "note": "It lies on the quasi-cubic site of Si. Its own record has further notes.", "HSE06": 0.42, "DD-r²SCAN": 0.41, "HISS": 0.53, "r²SCAN": 0.31}, {"member": "F_C–Mg_Si", "note": "It lies on the hexagonal site of Si and the quasi-cubic site of C. 0 is never the stable charge. Its own record has further notes.", "HSE06": 1.05, "HISS": 1.21}, {"member": "Mg_Si–F_i", "note": "It lies on the quasi-cubic site of Si. Its own record has further notes.", "HSE06": 0.46, "DD-r²SCAN": 0.49, "HISS": 0.61}, {"member": "Al_Si–Mg_Si", "note": "It lies on the hexagonal site of Si and the quasi-cubic site of Si. Its own record has further notes.", "HISS": 0.4}, {"member": "Mg_Si–Si_C", "note": "It lies on the quasi-cubic site of C and the quasi-cubic site of Si.", "HISS": 0.4}, {"member": "Mg_Si–P_C", "note": "It lies on the quasi-cubic site of C and the quasi-cubic site of Si.", "HSE06": 0.38, "DD-r²SCAN": 0.41, "HISS": 0.48}, {"member": "Mg_Si–P_Si", "note": "It lies on the quasi-cubic site of Si and the quasi-cubic site of Si. Its own record has further notes.", "DD-r²SCAN": 0.4, "HISS": 0.48}, {"member": "Cl_C–Mg_Si", "note": "It lies on the hexagonal site of C and the quasi-cubic site of Si. Its own record has further notes.", "HSE06": 0.47, "DD-r²SCAN": 0.51, "HISS": 0.56}, {"member": "Mg_Si–Sc_Si", "note": "It lies on the hexagonal site of Si and the quasi-cubic site of Si. Its own record has further notes.", "DD-r²SCAN": 0.31, "HISS": 0.39}, {"member": "Mg_Si–Ti_Si", "note": "It lies on the quasi-cubic site of Si and the quasi-cubic site of Si. Its own record has further notes."}, {"member": "Mg_Si–V_Si", "note": "It lies on the hexagonal site of Si and the quasi-cubic site of Si.", "HSE06": 0.34, "HISS": 0.47}, {"member": "Ga_Si–Mg_Si", "note": "It lies on the hexagonal site of Si and the quasi-cubic site of Si. Its own record has further notes.", "HISS": 0.4}, {"member": "Ge_Si–Mg_Si", "note": "It lies on the hexagonal site of Si and the quasi-cubic site of Si. Its own record has further notes.", "HSE06": 0.31}, {"member": "As_Si–Mg_Si", "note": "It lies on the quasi-cubic site of Si and the quasi-cubic site of Si.", "HSE06": 0.38, "DD-r²SCAN": 0.4, "HISS": 0.49}]}, {"quantity": "the classical barrier to capturing an electron, in eV, where the level is in the gap and the curves give one under 2.5", "methods_and_checks": ["DFT, in supercells of 120 to 224 sites, with the screened hybrid HSE06, r²SCAN with 1/ε∞ of exact exchange (DD-r²SCAN), the middle-range hybrid HISS and plain r²SCAN. Each has its own band edges and its own curves, along the line between the two charges' minima. A small v is a vacancy. These missed their lab check: half of 16 in HSE06 were 0.12 to 2.3 eV where the measured activation energy is under 0.09, so a high one doesn't show that the real capture is slow."], "members": [{"member": "Mg_Si", "note": "It lies on the quasi-cubic site of Si. Its own record has further notes. HSE06's is over 2.5."}, {"member": "Mg_Si–v_C", "note": "It lies on the hexagonal site of C and the quasi-cubic site of Si. DD-r²SCAN's, HISS's and r²SCAN's rest on an extended curve."}, {"member": "Mg_Si–H_i", "note": "It lies on the quasi-cubic site of Si. HSE06's is over 2.5."}, {"member": "Be_Si–Mg_Si", "note": "It lies on the hexagonal site of Si and the hexagonal site of Si. Its own record has further notes. HSE06's is over 2.5."}, {"member": "B_C–Mg_Si", "note": "It lies on the hexagonal site of Si and the quasi-cubic site of C. 0 is never the stable charge. HSE06's is over 2.5."}, {"member": "B_Si–Mg_Si", "note": "It lies on the quasi-cubic site of Si and the quasi-cubic site of Si. Its own record has further notes. HSE06's is over 2.5."}, {"member": "C_Si–Mg_Si", "note": "It lies on the hexagonal site of Si and the quasi-cubic site of Si. Its own record has further notes. HSE06's, DD-r²SCAN's, HISS's and r²SCAN's rest on an extended curve."}, {"member": "Mg_Si–C_i", "note": "It lies on the quasi-cubic site of Si. Its own record has further notes. HSE06's is not found, as the level stops moving."}, {"member": "Mg_Si–N_C", "note": "It lies on the hexagonal site of C and the quasi-cubic site of Si. Its own record has further notes."}, {"member": "Mg_Si–O_C", "note": "It lies on the hexagonal site of C and the quasi-cubic site of Si. Its own record has further notes. DD-r²SCAN's rests on an extended curve.", "DD-r²SCAN": 0.08}, {"member": "Mg_Si–O_i", "note": "It lies on the quasi-cubic site of Si. Its own record has further notes. DD-r²SCAN's rests on an extended curve."}, {"member": "F_C–Mg_Si", "note": "It lies on the hexagonal site of Si and the quasi-cubic site of C. 0 is never the stable charge. Its own record has further notes. HSE06's is not found, as the level stops moving."}, {"member": "Mg_Si–F_i", "note": "It lies on the quasi-cubic site of Si. Its own record has further notes. HSE06's is over 2.5."}, {"member": "Al_Si–Mg_Si", "note": "It lies on the hexagonal site of Si and the quasi-cubic site of Si. Its own record has further notes. HSE06's is over 2.5."}, {"member": "Mg_Si–Si_C", "note": "It lies on the quasi-cubic site of C and the quasi-cubic site of Si."}, {"member": "Mg_Si–P_C", "note": "It lies on the quasi-cubic site of C and the quasi-cubic site of Si."}, {"member": "Mg_Si–P_Si", "note": "It lies on the quasi-cubic site of Si and the quasi-cubic site of Si. Its own record has further notes."}, {"member": "Cl_C–Mg_Si", "note": "It lies on the hexagonal site of C and the quasi-cubic site of Si. Its own record has further notes.", "HSE06": 0.0, "DD-r²SCAN": 0.0, "HISS": 0.0, "r²SCAN": 0.02}, {"member": "Mg_Si–Sc_Si", "note": "It lies on the hexagonal site of Si and the quasi-cubic site of Si. Its own record has further notes. HSE06's is over 2.5."}, {"member": "Mg_Si–Ti_Si", "note": "It lies on the quasi-cubic site of Si and the quasi-cubic site of Si. Its own record has further notes. HSE06's is over 2.5."}, {"member": "Mg_Si–V_Si", "note": "It lies on the hexagonal site of Si and the quasi-cubic site of Si."}, {"member": "Ga_Si–Mg_Si", "note": "It lies on the hexagonal site of Si and the quasi-cubic site of Si. Its own record has further notes. HSE06's is over 2.5."}, {"member": "Ge_Si–Mg_Si", "note": "It lies on the hexagonal site of Si and the quasi-cubic site of Si. Its own record has further notes. HSE06's is over 2.5."}, {"member": "As_Si–Mg_Si", "note": "It lies on the quasi-cubic site of Si and the quasi-cubic site of Si."}]}, {"quantity": "the classical barrier to capturing a hole, in eV, where the level is in the gap and the curves give one under 2.5", "methods_and_checks": ["DFT, in supercells of 120 to 224 sites, with the screened hybrid HSE06, r²SCAN with 1/ε∞ of exact exchange (DD-r²SCAN), the middle-range hybrid HISS and plain r²SCAN. Each has its own band edges and its own curves, along the line between the two charges' minima. A small v is a vacancy. These missed their lab check: half of 16 in HSE06 were 0.12 to 2.3 eV where the measured activation energy is under 0.09, so a high one doesn't show that the real capture is slow."], "members": [{"member": "Mg_Si", "note": "It lies on the quasi-cubic site of Si. Its own record has further notes. HSE06's, DD-r²SCAN's, HISS's and r²SCAN's rest on an extended curve."}, {"member": "Mg_Si–v_C", "note": "It lies on the hexagonal site of C and the quasi-cubic site of Si."}, {"member": "Mg_Si–H_i", "note": "It lies on the quasi-cubic site of Si. HSE06's, DD-r²SCAN's and HISS's rest on an extended curve."}, {"member": "Be_Si–Mg_Si", "note": "It lies on the hexagonal site of Si and the hexagonal site of Si. Its own record has further notes. HSE06's and r²SCAN's rest on an extended curve.", "r²SCAN": 0.07}, {"member": "B_C–Mg_Si", "note": "It lies on the hexagonal site of Si and the quasi-cubic site of C. 0 is never the stable charge. HSE06's, HISS's and r²SCAN's rest on an extended curve."}, {"member": "B_Si–Mg_Si", "note": "It lies on the quasi-cubic site of Si and the quasi-cubic site of Si. Its own record has further notes. r²SCAN's rests on an extended curve.", "r²SCAN": 0.07}, {"member": "C_Si–Mg_Si", "note": "It lies on the hexagonal site of Si and the quasi-cubic site of Si. Its own record has further notes. HSE06's and HISS's rest on an extended curve."}, {"member": "Mg_Si–C_i", "note": "It lies on the quasi-cubic site of Si. Its own record has further notes."}, {"member": "Mg_Si–N_C", "note": "It lies on the hexagonal site of C and the quasi-cubic site of Si. Its own record has further notes. HSE06's is 0.1 to 0.2, by where the extension begins. DD-r²SCAN's, HISS's and r²SCAN's rest on an extended curve. In HSE06 the range of the hole's barrier includes an extension from a point at which two orbitals seem to mix, which tends to be too high."}, {"member": "Mg_Si–O_C", "note": "It lies on the hexagonal site of C and the quasi-cubic site of Si. Its own record has further notes. HSE06's is over 2.5."}, {"member": "Mg_Si–O_i", "note": "It lies on the quasi-cubic site of Si. Its own record has further notes."}, {"member": "F_C–Mg_Si", "note": "It lies on the hexagonal site of Si and the quasi-cubic site of C. 0 is never the stable charge. Its own record has further notes. HSE06's, DD-r²SCAN's, HISS's and r²SCAN's rest on an extended curve.", "r²SCAN": 0.07}, {"member": "Mg_Si–F_i", "note": "It lies on the quasi-cubic site of Si. Its own record has further notes. HSE06's is 0.3 to 0.5, by where the extension begins. DD-r²SCAN's and HISS's rest on an extended curve."}, {"member": "Al_Si–Mg_Si", "note": "It lies on the hexagonal site of Si and the quasi-cubic site of Si. Its own record has further notes. HSE06's, DD-r²SCAN's and r²SCAN's rest on an extended curve.", "r²SCAN": 0.04}, {"member": "Mg_Si–Si_C", "note": "It lies on the quasi-cubic site of C and the quasi-cubic site of Si."}, {"member": "Mg_Si–P_C", "note": "It lies on the quasi-cubic site of C and the quasi-cubic site of Si. HSE06's, DD-r²SCAN's, HISS's and r²SCAN's rest on an extended curve."}, {"member": "Mg_Si–P_Si", "note": "It lies on the quasi-cubic site of Si and the quasi-cubic site of Si. Its own record has further notes. HSE06's is 0.1 to 0.2, by where the extension begins. DD-r²SCAN's, HISS's and r²SCAN's rest on an extended curve."}, {"member": "Cl_C–Mg_Si", "note": "It lies on the hexagonal site of C and the quasi-cubic site of Si. Its own record has further notes. HSE06's is over 2.5. r²SCAN's rests on an extended curve."}, {"member": "Mg_Si–Sc_Si", "note": "It lies on the hexagonal site of Si and the quasi-cubic site of Si. Its own record has further notes. HSE06's, DD-r²SCAN's and r²SCAN's rest on an extended curve.", "r²SCAN": 0.02}, {"member": "Mg_Si–Ti_Si", "note": "It lies on the quasi-cubic site of Si and the quasi-cubic site of Si. Its own record has further notes. HSE06's, DD-r²SCAN's, HISS's and r²SCAN's rest on an extended curve.", "r²SCAN": 0.04}, {"member": "Mg_Si–V_Si", "note": "It lies on the hexagonal site of Si and the quasi-cubic site of Si. HSE06's, DD-r²SCAN's and HISS's rest on an extended curve."}, {"member": "Ga_Si–Mg_Si", "note": "It lies on the hexagonal site of Si and the quasi-cubic site of Si. Its own record has further notes. r²SCAN's rests on an extended curve.", "r²SCAN": 0.05}, {"member": "Ge_Si–Mg_Si", "note": "It lies on the hexagonal site of Si and the quasi-cubic site of Si. Its own record has further notes. HSE06's, DD-r²SCAN's and HISS's rest on an extended curve."}, {"member": "As_Si–Mg_Si", "note": "It lies on the quasi-cubic site of Si and the quasi-cubic site of Si. HSE06's, DD-r²SCAN's, HISS's and r²SCAN's rest on an extended curve."}]}]}